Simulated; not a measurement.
{"formula": "CuInTe2", "space_group": "I-42d", "property": "relaxed structure and ground state", "method": {"name": "r²SCAN+rVV10", "program": "dft", "spin_orbit_shift_from": {"band gap": "r²SCAN+rVV10+SOC", "formation energy": "r²SCAN+rVV10+SOC"}, "in_general": "The crystal is relaxed with density functional theory in a plane-wave PAW code, using r²SCAN+rVV10, with spin. That is r²SCAN, a meta-GGA functional, with the nonlocal rVV10 term for dispersion forces. DFT starts from a learned potential's guess (PET-MAD or PET-OMat) where that lies near the starting structure, and from the starting structure too where the guess goes far. A few collinear magnetic orders are tried wherever a moment survives, and the relaxation keeps the starting symmetry unless such an order lowers it. All this is at 0 K, for perfectly ordered crystals, without zero-point energy, spin–orbit coupling or a Hubbard U."}, "values": {"volume_Å3_per_atom": 29.81, "density_g_per_cm3": 6.04, "formation_energy_eV_per_atom": -0.333, "cohesive_energy_eV_per_atom": 3.28, "band_gap_eV": 0.46, "least_direct_gap_eV": 0.46, "formation_energy_with_spin_orbit_eV_per_atom": -0.326, "band_gap_with_spin_orbit_eV": 0.28, "magnetic_order": "none"}, "structure": {"cell": {"a": 6.199, "c": 12.415}, "sites": [["Cu", "4a", 0, 0, 0], ["In", "4b", 0, 0, 0.5], ["Te", "8d", 0.2156, 0.25, 0.125]], "relaxed_in": "r²SCAN+rVV10", "starting_structure": "a measured one from the Crystallography Open Database", "before_relaxation": {"space_group": "I-42d", "cell": {"a": 6.167, "c": 12.34}, "sites": [["Cu", "4a", 0, 0, 0], ["In", "4b", 0, 0, 0.5], ["Te", "8d", 0.225, 0.25, 0.125]]}}, "measured": ["Measured at an unlisted temperature: a = 6.167 Å and c = 12.340 Å (Hahn et al., Zeitschrift für anorganische und allgemeine Chemie 271, 153, 1953; COD 1542207). The relaxed volume is 1.6% larger. In the measured cell, the relaxed fractional coordinates put every atom within 0.06 Å of its measured place."], "notes_on_the_results": {"notes": ["Relaxed CuInTe₂: space group I-42d, 8 atoms in the primitive cell, 29.81 Å³ per atom, 6.04 g/cm³", "Neighbours: Cu has 4 Te at 2.57 Å [CuTe₄ tetrahedron]. In has 4 Te at 2.81 Å [InTe₄ tetrahedron]. Te has 2 Cu at 2.57 Å and 2 In at 2.81 Å.", "Formation energy: −0.333 eV per atom, from fcc Cu (space group Fm-3m), fcc In (space group Fm-3m) and trigonal Te (space group P3_121).", "Magnetism: no moments survive from a start with parallel spins.", "Band gap (r²SCAN+rVV10): 0.46 eV, direct, at Γ.", "Band gap in r²SCAN+rVV10, with spin–orbit coupling: 0.28 eV, against 0.46 eV without it. With it the gap is direct, or nearly so. The gaps alone don't show whether the coupling has inverted the bands.", "In r²SCAN+rVV10 the coupling raises the formation energy by 0.007 eV per atom, to −0.326."]}, "run_times": {"this_calculation": ["r²SCAN+rVV10 single point, 4 runs (8 atoms): from 22 s (144 k-points) to 48 s (36 k-points, spin-polarised) on 4 vCPUs (AMD EPYC), summing to 2.0 min.", "r²SCAN+rVV10 relaxation (8 atoms, 75 k-points, 4 steps): 72 s on 4 vCPUs (AMD EPYC).", "r²SCAN+rVV10 single point with band energies, 2 runs (8 atoms, 5×5×5 k-mesh): 22 s (bands at 3 k-points) and 47 s (bands at 61 k-points) on 4 vCPUs (AMD EPYC).", "r²SCAN+rVV10+SOC single point with band energies, 2 runs (8 atoms, 75 k-points): 25 s (bands at 9 k-points) and 57 s (with a search for the band edges over many further k-points) on 16 vCPUs (AMD EPYC).", "Together these used 39 vCPU-minutes."]}}